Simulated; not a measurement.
{"formula": "BaZnO2", "space_group": "P3_121", "property": "second-order optical susceptibility", "method": {"name": "r²SCAN perturbation theory to third order, for the electrons at low frequency with the ions held", "program": "The DFT code, with our own scripts for the figures over directions", "known_error": "In our tests on 17 crystals with gaps over 1.5 eV in r²SCAN, a main entry was typically 15% from the one measured with infrared light and at worst 3 times it, in NaNO₂, and small entries were far rougher."}, "notes": ["The response has local fields but no excitons, and keeps r²SCAN's own gap, which is about 2.9 eV on its k-mesh, though a mesh can miss the band edges.", "d is half of χ⁽²⁾, in Voigt's notation with x along a and z along c. Symmetry, and Kleinman's at low frequency, gives the entries that aren't listed, and all change sign in the inverted crystal.", "A powder's d is Kurtz and Perry's root mean square over orientations, which ignores phase matching. The largest d is a size, without its sign.", "r²SCAN can make the gap of an oxide of Zn far too narrow and the electrons' response too large, as in our tests it made ZnO's d₃₃ three times what Zu et al. (arXiv:2304.14532) measured.", "The remaining notes are on the crystal's structure and ground state.", "The gap in r²SCAN is typically 20 to 30% too narrow, by our tests."], "structure": {"cell": {"a": 5.881, "c": 6.729}, "sites": [["Ba", "3a", 0.346, 0, "1/3"], ["Zn", "3b", 0.4162, 0, "5/6"], ["O", "6c", 0.1272, 0.7036, 0.9593]], "relaxed_in": "r²SCAN", "starting_structure": "a measured one from the Crystallography Open Database"}, "values": {"powder_d_pm_per_V": 3.24, "largest_d_with_pump_and_harmonic_polarised_alike_pm_per_V": 4.69, "light_polarised_for_that_d": "along a", "d_pm_per_V": {"d11": 4.69}, "refractive_indices_for_light_polarised": {"across c": 1.965, "along c": 1.977}, "miller_ratio_pm_per_V": 0.136}, "ground_state": {"method": "r²SCAN", "program": "dft", "energy_above_hull_meV_per_atom": 0, "magnetic_order": "none"}, "notes_on_the_results": {"notes": ["Miller's ratio is the powder's d over the cube of the mean linear susceptibility. The run bounds its own numerical error at 0.15 pm/V in an entry of d."]}, "run_times": {"this_property": ["r²SCAN DFPT Raman tensors and χ⁽²⁾ with their ground state (12 atoms, 4×4×4 k-mesh, 384-point k-mesh for the field's response in a reduced basis): 32 min on 16 vCPUs (Intel Xeon)."]}}